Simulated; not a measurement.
{"formula": "Ga2TeS2", "space_group": "I4_1md", "property": "Seebeck coefficient against doping and temperature", "of": {"carriers": "holes"}, "method": {"name": "Boltzmann equation at a constant relaxation time, on HSE06's bands with spin–orbit coupling, as our own script fitted them to its levels and r²SCAN's", "program": "The DFT code and BoltzTraP2 26.3.1"}, "notes": ["BoltzTraP2 interpolated the bands from 161 k-points that symmetry leaves distinct, and misses further points near the edges by about 1 meV.", "Each mass is that of one parabolic band with as many holes and the same conductivity or Seebeck coefficient.", "The values without an axis are for grains of all orientations side by side.", "While one sign of carrier conducts, the coefficient depends on how the relaxation time changes with energy, and not on its length. The second set of values has scattering in proportion to the density of states, which in doped crystals missed measurements by more, nearly always falling short, and sometimes had the wrong sign.", "Doping only moves the Fermi level in the static crystal's bands, which is crude at 10²¹ per cm³. Phonon drag and polarons are left out, and whether the crystal can be so doped or so heated isn't calculated.", "The remaining notes are on the crystal's structure and ground state.", "The gap in r²SCAN+rVV10 is typically 20 to 30% too narrow, by our tests.", "With spin–orbit coupling a gap in r²SCAN+rVV10 is usually too narrow, so it needn't be nearer the real one than the gap without."], "caution": "Some of these results are doubtful; see the notes after them.", "structure": {"cell": {"a": 7.079, "c": 10.117}, "sites": [["Ga", "8b", 0, 0.2222, 0], ["Te", "4a", 0, 0, 0.5883], ["S", "8b", 0, 0.2579, 0.2248]], "relaxed_in": "r²SCAN+rVV10", "starting_structure": "a calculated one from the Materials Project"}, "values": {"net_doping_per_cm3": [1e+18, 1e+19, 1e+20, 1e+21], "seebeck_coefficient_microvolt_per_K": {"300 K": [521, 334, 204, 121], "600 K": [724, 526, 335, 165], "900 K": [782, 584, 387, 197]}, "seebeck_coefficient_with_scattering_by_density_of_states_microvolt_per_K": {"300 K": [391, 199, 39, -18], "600 K": [562, 364, 174, 37], "900 K": [652, 454, 259, 96]}, "seebeck_coefficient_by_axis_microvolt_per_K": {"a": {"300 K": [511, 323, 196, 121], "600 K": [720, 523, 333, 166], "900 K": [783, 585, 388, 200]}, "c": {"300 K": [553, 364, 224, 121], "600 K": [732, 534, 341, 163], "900 K": [779, 580, 383, 189]}}, "conductivity_over_relaxation_time_1e18_per_ohm_m_s": {"300 K": [0.022, 0.21, 1.5, 9.2], "600 K": [0.0096, 0.095, 0.91, 7.2], "900 K": [0.0069, 0.069, 0.68, 6.0]}, "conductivity_over_relaxation_time_by_axis_1e18_per_ohm_m_s": {"a": {"300 K": [0.025, 0.23, 1.6, 9.5], "600 K": [0.01, 0.1, 0.96, 7.6], "900 K": [0.0073, 0.073, 0.72, 6.3]}, "c": {"300 K": [0.016, 0.16, 1.3, 8.6], "600 K": [0.0084, 0.083, 0.81, 6.6], "900 K": [0.0061, 0.061, 0.6, 5.3]}}, "fermi_level_below_the_valence_band_top_eV": {"300 K": [-0.08, -0.02, 0.05, 0.13], "600 K": [-0.28, -0.16, -0.04, 0.09], "900 K": [-0.5, -0.32, -0.14, 0.05]}, "conductivity_mass_in_electron_masses": {"300 K": [1.3, 1.4, 1.8, 3.1], "600 K": [2.9, 3.0, 3.1, 3.9], "900 K": [4.1, 4.1, 4.2, 4.7]}, "seebeck_mass_in_electron_masses": {"300 K": [1.2, 1.3, 2.1, 4.6], "600 K": [3.0, 3.0, 3.1, 3.5], "900 K": [3.1, 3.1, 3.1, 3.1]}, "highest_power_factor_over_relaxation_time_1e10_W_per_m_K2_s": {"300 K": 14, "600 K": 20, "900 K": 23}, "doping_at_that_power_factor_per_cm3": {"300 K": 8e+20, "600 K": 9e+20, "900 K": 1e+21}, "seebeck_coefficient_at_that_power_factor_microvolt_per_K": {"300 K": 133, "600 K": 171, "900 K": 197}, "gap_of_these_bands_eV": 2.87}, "ground_state": {"method": "r²SCAN+rVV10", "program": "dft", "energy_above_hull_meV_per_atom": 0, "magnetic_order": "none"}, "notes_on_the_results": {"notes": ["The bands are r²SCAN's, corrected by a fit to HSE06's own levels at 37 k-points. Near the edges the fit misses a point that is left out of it by about 8 meV, on average.", "The bands have a gap of 2.87 eV, against a gap of 2.35 eV in r²SCAN with spin–orbit coupling.", "Within 0.3 eV of their top, the valence bands have maxima at Γ (one valley), at a point near k = (0.37, 0.31, 0.01) (4 valleys, with one spin, 0.11 eV lower), at a point near k = (0.32, 0.32, 0) (4 valleys, with one spin, 0.14 eV lower), at Γ (one valley, 0.17 eV lower) and further off at other points. Here k is in the reciprocal axes of the conventional cell. Near the conduction band's bottom the fit misses one of HSE06's own levels by 31 meV. Valleys with a barrier of under 15 meV between them count as one. Where the coupling parts the spins, a valley that is named for a point may lie beside it.", "The highest power factor is sought among the dopings of 10¹⁷ to 10²¹ per cm³ that give the coefficient the carriers' own sign, and leave the Fermi level within 0.5 eV of the gap. At 900 K it is still rising at one of those limits."], "on_the_method": {"known_error": "In our only tests with gaps over 1 eV in r²SCAN, on three oxides and TiCoSb, whose gaps reach 2.2 eV, it fell short of all 14 measured coefficients, typically by a third."}}, "run_times": {"this_property": ["r²SCAN single point, 2 runs (10 atoms): 7 s (75 k-points) and 13 s (144 k-points) on 4 vCPUs.", "r²SCAN single point with band energies, 2 runs (10 atoms, 75 k-points): 14 s (bands at 42 k-points) and 16 s (bands at 43 k-points) on 4 vCPUs.", "r²SCAN+SOC single point with band energies, 4 runs (10 atoms, 75 k-points): from 10 s (bands at 5 k-points) to 54 s (bands at 100 k-points) on 16 vCPUs (AMD EPYC), summing to 2.0 min.", "Gaussian-process model of a hybrid's correction to the bands, 3 runs: 1 to 2 s each on 4 vCPUs (Intel Xeon), summing to 5 s.", "HSE06+SOC single point with band energies, 2 runs (10 atoms, 16 k-points, light settings): 3.6 min (bands at 14 k-points) and 4.1 min (bands at 18 k-points) on 16 vCPUs (AMD EPYC).", "BoltzTraP2, band interpolation and Boltzmann transport (10 atoms, 16 bands, 161 irreducible k-points): 7 s on 4 vCPUs (Intel Xeon).", "BoltzTraP2, band interpolation and search for valleys (10 atoms, 16 bands, 161 irreducible k-points): 3 s on 4 vCPUs (Intel Xeon).", "Together these used 2.7 vCPU-hours."]}}